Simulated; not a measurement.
{"formula": "Sr3MoO6", "space_group": "P1", "property": "relaxed structure and formation energy", "method": {"name": "r²SCAN", "program": "dft", "known_error": "On oxides and halides in our tests, it missed measured formation enthalpies by 0.07 eV per atom and volumes by 1% on average. Its competing phases and elements may have used any of our builds. Put on one zero, their energies agreed within 0.13 meV per atom in nine of ten, but about one magnetic run in fifty ended in another state."}, "notes": ["A learned potential took the relaxation's first steps, and DFT finished it. No distortion of lower symmetry was looked for, except any that an order of spins or orbitals brings, so the crystal may be unstable against one.", "The hull is built from a list of measured and predicted phases of these elements, in the same method. Most of those were relaxed by a learned potential and then loosely by DFT, which in a few left the potential's cell as it was.", "In our tests the cohesive energies of 22 transition metals missed by 0.4 eV per atom on average, and a compound carries its elements' errors in proportion.", "A label such as Sr1 counts that element's sites, in the structure's order.", "The formation energy is relative to fcc Sr (ferromagnetic in r²SCAN, unlike the real metal; the moments lower that metal by about 8 meV per Sr atom), bcc Mo and O₂ molecules.", "The gap in r²SCAN is typically 20 to 30% too narrow, by our tests."], "structure": {"cell": {"a": 10.092, "b": 10.104, "c": 10.14, "alpha": 80.57, "beta": 71.43, "gamma": 60.53}, "sites": [["Sr", "1a", 0, 0, 0], ["Sr", "1a", 0.0134, 0.078, 0.6509], ["Sr", "1a", 0.0452, 0.3883, 0.6895], ["Sr", "1a", 0.1023, 0.7273, 0.4807], ["Sr", "1a", 0.1827, 0.0418, 0.2581], ["Sr", "1a", 0.3065, 0.3403, 0.9826], ["Sr", "1a", 0.3205, 0.6699, 0.1056], ["Sr", "1a", 0.3454, 0.7412, 0.7225], ["Sr", "1a", 0.4223, 0.045, 0.4938], ["Sr", "1a", 0.437, 0.4018, 0.604], ["Sr", "1a", 0.5529, 0.3268, 0.2232], ["Sr", "1a", 0.5949, 0.9639, 0.1206], ["Sr", "1a", 0.6321, 0.7104, 0.9087], ["Sr", "1a", 0.7012, 0.0088, 0.7043], ["Sr", "1a", 0.7302, 0.6817, 0.5554], ["Sr", "1a", 0.8141, 0.3414, 0.4299], ["Sr", "1a", 0.8986, 0.3876, 0.0583], ["Sr", "1a", 0.9283, 0.688, 0.2121], ["Mo", "1a", 0.0023, 0.6915, 0.8527], ["Mo", "1a", 0.1774, 0.3593, 0.342], ["Mo", "1a", 0.3407, 0.041, 0.8456], ["Mo", "1a", 0.5012, 0.693, 0.3498], ["Mo", "1a", 0.6673, 0.3584, 0.856], ["Mo", "1a", 0.8419, 0.0249, 0.3414], ["O", "1a", 0.0121, 0.5463, 0.4327], ["O", "1a", 0.0485, 0.3806, 0.2269], ["O", "1a", 0.0594, 0.8607, 0.2405], ["O", "1a", 0.074, 0.4765, 0.8828], ["O", "1a", 0.08, 0.2455, 0.4724], ["O", "1a", 0.1064, 0.7032, 0.9746], ["O", "1a", 0.1827, 0.155, 0.9936], ["O", "1a", 0.1859, 0.6327, 0.693], ["O", "1a", 0.2191, 0.0685, 0.7256], ["O", "1a", 0.2706, 0.4579, 0.1992], ["O", "1a", 0.2891, 0.3403, 0.4696], ["O", "1a", 0.3103, 0.8547, 0.472], ["O", "1a", 0.3171, 0.8637, 0.9295], ["O", "1a", 0.3512, 0.1651, 0.2607], ["O", "1a", 0.3896, 0.195, 0.7428], ["O", "1a", 0.3872, 0.5871, 0.3521], ["O", "1a", 0.4465, 0.8023, 0.1862], ["O", "1a", 0.4565, 0.4838, 0.8423], ["O", "1a", 0.5087, 0.9925, 0.9217], ["O", "1a", 0.5223, 0.8833, 0.6982], ["O", "1a", 0.5544, 0.5842, 0.5242], ["O", "1a", 0.6065, 0.2251, 0.9815], ["O", "1a", 0.6175, 0.802, 0.347], ["O", "1a", 0.616, 0.4784, 0.0183], ["O", "1a", 0.6489, 0.1888, 0.434], ["O", "1a", 0.6898, 0.5295, 0.2605], ["O", "1a", 0.7192, 0.2532, 0.6901], ["O", "1a", 0.7415, 0.4992, 0.7439], ["O", "1a", 0.7758, -0.0024, 0.1997], ["O", "1a", 0.8043, 0.8816, 0.4608], ["O", "1a", 0.8222, 0.7178, 0.0103], ["O", "1a", 0.881, 0.7071, 0.73], ["O", "1a", 0.8867, 0.2436, 0.8678], ["O", "1a", 0.8933, 0.1761, 0.2202], ["O", "1a", 0.9396, 0.9054, 0.8135], ["O", "1a", 0.9563, 0.0318, 0.4573]], "relaxed_in": "r²SCAN", "before_relaxation": {"source": "a guess, made by putting other elements into another crystal's structure, and relaxing or resizing it with learned potentials", "space_group": "P1", "cell": {"a": 10.092, "b": 10.121, "c": 10.152, "alpha": 80.57, "beta": 71.41, "gamma": 60.54}, "sites": [["Sr", "1a", 0, 0, 0], ["Sr", "1a", 0.0076, 0.0819, 0.6525], ["Sr", "1a", 0.0412, 0.3939, 0.6885], ["Sr", "1a", 0.1012, 0.7288, 0.4803], ["Sr", "1a", 0.1789, 0.0468, 0.2565], ["Sr", "1a", 0.3044, 0.3407, 0.9837], ["Sr", "1a", 0.3213, 0.6697, 0.1062], ["Sr", "1a", 0.3403, 0.7438, 0.7232], ["Sr", "1a", 0.4159, 0.0468, 0.4962], ["Sr", "1a", 0.4357, 0.4016, 0.6035], ["Sr", "1a", 0.5483, 0.3233, 0.2244], ["Sr", "1a", 0.5927, 0.9642, 0.122], ["Sr", "1a", 0.6311, 0.7108, 0.908], ["Sr", "1a", 0.6993, 0.0082, 0.7031], ["Sr", "1a", 0.7264, 0.6834, 0.5554], ["Sr", "1a", 0.8115, 0.343, 0.429], ["Sr", "1a", 0.8955, 0.3877, 0.0581], ["Sr", "1a", 0.9268, 0.6886, 0.2132], ["Mo", "1a", 0.0006, 0.692, 0.8533], ["Mo", "1a", 0.1743, 0.3605, 0.3429], ["Mo", "1a", 0.3385, 0.0413, 0.8463], ["Mo", "1a", 0.4988, 0.6953, 0.3513], ["Mo", "1a", 0.6633, 0.3606, 0.8576], ["Mo", "1a", 0.8413, 0.0252, 0.3409], ["O", "1a", 0.0081, 0.5461, 0.4352], ["O", "1a", 0.0487, 0.3758, 0.228], ["O", "1a", 0.0584, 0.8632, 0.239], ["O", "1a", 0.0703, 0.4777, 0.8845], ["O", "1a", 0.0784, 0.2458, 0.4749], ["O", "1a", 0.1049, 0.7034, 0.9742], ["O", "1a", 0.1788, 0.1566, 0.9935], ["O", "1a", 0.1839, 0.6315, 0.6927], ["O", "1a", 0.2159, 0.0638, 0.7288], ["O", "1a", 0.2625, 0.4638, 0.2002], ["O", "1a", 0.2883, 0.3413, 0.4689], ["O", "1a", 0.3086, 0.8546, 0.4742], ["O", "1a", 0.3177, 0.863, 0.9303], ["O", "1a", 0.351, 0.168, 0.2606], ["O", "1a", 0.3866, 0.1945, 0.7413], ["O", "1a", 0.3887, 0.586, 0.3514], ["O", "1a", 0.4424, 0.8051, 0.1886], ["O", "1a", 0.4524, 0.4888, 0.8455], ["O", "1a", 0.5058, 0.9946, 0.9228], ["O", "1a", 0.5214, 0.885, 0.6981], ["O", "1a", 0.5517, 0.5847, 0.525], ["O", "1a", 0.5999, 0.2288, 0.9833], ["O", "1a", 0.6127, 0.8062, 0.3499], ["O", "1a", 0.6148, 0.4788, 0.0201], ["O", "1a", 0.648, 0.1882, 0.4357], ["O", "1a", 0.6924, 0.5363, 0.2605], ["O", "1a", 0.7129, 0.2552, 0.693], ["O", "1a", 0.7398, 0.4997, 0.7439], ["O", "1a", 0.7726, 0.0006, 0.1995], ["O", "1a", 0.8071, 0.8785, 0.4587], ["O", "1a", 0.8195, 0.7214, 0.0108], ["O", "1a", 0.8789, 0.7077, 0.7311], ["O", "1a", 0.8816, 0.2448, 0.8704], ["O", "1a", 0.8917, 0.177, 0.2201], ["O", "1a", 0.9392, 0.906, 0.8126], ["O", "1a", 0.9552, 0.0327, 0.4575]]}}, "values": {"formation_energy_eV_per_atom": -2.873, "energy_above_hull_meV_per_atom": 0, "cohesive_energy_eV_per_atom": 5.68, "band_gap_eV": 2.65, "gap_is_direct": false, "least_direct_gap_eV": 2.66, "density_g_per_cm3": 5.31, "volume_Å3_per_atom": 14.22, "magnetic_order": "none", "dimensions_of_bonding": 3, "is_polar": true, "nearest_neighbours_Å": {"Mo–O": 1.83, "Sr–O": 2.34}, "neighbours": {"Sr1, Sr5 and Sr18": "9 O at 2.51 to 3.17 Å [more O from 3.37 Å]", "Sr2": "7 O (6 at 2.38 to 2.57 and 1 at 2.93 Å) [distorted SrO₇ pentagonal bipyramid]", "Sr3": "9 O (8 at 2.43 to 2.85 and 1 at 3.22 Å) [1 more O at 3.41 Å]", "Sr4, Sr8 and Sr10": "8 O at 2.44 to 3.03 Å [more O from 3.41 Å]", "Sr6 and Sr9": "10 O at 2.51 to 3.29 Å [more O from 3.72 Å]", "Sr7 and Sr13": "8 O at 2.41 to 3.05 Å", "Sr11": "10 O (5 at 2.48 to 2.61 and 5 at 2.96 to 3.10 Å)", "Sr12": "7 O at 2.36 to 2.82 Å", "Sr14": "9 O (7 at 2.48 to 2.69 and 2 at 3.04 to 3.07 Å) [1 more O at 3.44 Å]", "Sr15": "7 O at 2.34 to 2.79 Å [distorted SrO₇ pentagonal bipyramid]", "Sr16": "8 O at 2.47 to 2.76 Å [2 more O at 3.50 to 3.52 Å]", "Sr17": "8 O (7 at 2.44 to 2.68 and 1 at 3.02 Å)", "Mo1, Mo2, Mo3, Mo4, Mo5 and Mo6": "6 O at 1.83 to 2.07 Å [MoO₆ octahedron, uneven bonds, angles 82 to 100°]", "O1, O7, O13, O16, O17, O23, O24, O27, O29 and O33": "1 Mo at 1.83 to 1.99 Å and 4 Sr at 2.39 to 2.96 Å", "O2, O3, O12, O32, O34 and O36": "1 Mo at 1.92 to 2.04 Å and 5 Sr at 2.39 to 3.04 Å", "O4, O8, O28 and O35": "1 Mo at 1.93 to 1.96 Å and 3 Sr at 2.42 to 2.64 Å", "O5, O6, O15, O25 and O30": "1 Mo at 1.84 to 1.96 Å and 5 Sr at 2.44 to 3.29 Å", "O9": "1 Mo at 1.89 Å and 5 Sr (2 at 2.38 to 2.53 and 3 at 2.85 to 3.17 Å)", "O10, O11, O19 and O31": "1 Mo at 1.89 to 1.93 Å and 4 Sr (3 at 2.36 to 2.64 and 1 at 2.98 to 3.12 Å)", "O14": "1 Mo at 1.96 Å and 5 Sr (3 at 2.45 to 2.62 and 2 at 3.09 to 3.11 Å)", "O18": "1 Mo at 1.90 Å and 4 Sr at 2.54 to 3.05 Å", "O20": "1 Mo at 2.07 Å and 5 Sr at 2.34 to 2.73 Å", "O21": "1 Mo at 2.00 Å and 4 Sr at 2.46 to 2.58 Å", "O22": "1 Mo at 1.89 Å and 3 Sr (1 at 2.61, 1 at 2.65 and 1 at 2.82 Å)", "O26": "1 Mo at 1.86 Å and 3 Sr (1 at 2.44, 1 at 2.47 and 1 at 3.10 Å)"}, "shortest_distances_of_other_pairs_Å": {"Sr–Mo": 3.31, "Sr–Sr": 3.32}, "lowest_mixture_of_other_formulas": [{"formula": "SrMoO4", "space_group": "I4_1/a", "share_of_atoms": 0.6, "formation_energy_eV_per_atom": -2.772, "structure_is_from": "the Materials Project"}, {"formula": "SrO", "space_group": "Fm-3m", "share_of_atoms": 0.4, "formation_energy_eV_per_atom": -2.976, "structure_is_from": "the Materials Project"}], "energy_above_that_mixture_meV_per_atom": -19}, "notes_on_the_results": {"notes": ["Through its 7 to 10 O, each Sr shares faces with 3 to 8 Sr and 0 to 2 Mo, edges with 0 to 6 Sr and 1 to 3 Mo, and corners with 2 to 9 Sr and 0 to 5 Mo. Through its 6 O, each Mo shares faces with 0 to 7 Sr, edges with 1 to 10 Sr, and corners with 4 to 7 Sr.", "Another structure of this formula, one from Alexandria in space group R-3, lies 28 meV per atom above the crystal.", "The relaxed crystal is itself among the listed phases, one built by analogy with a form of Sr₃WO₆.", "No moments survive from a start with parallel spins.", "The band gap is indirect, from Γ to the zone-boundary point k = (0, 0.5, 0). The least direct gap lies at the zone-boundary point k = (0, 0.5, 0). Here k is in the reciprocal axes of the conventional cell."]}, "run_times": {"relaxation_and_ground_state": ["The learned potential PET-MAD, first guess at the structure, which DFT may not use (60 atoms): 29 s on 4 vCPUs (AMD EPYC).", "r²SCAN single point, 2 runs (60 atoms): 51 s (18 k-points, spin-polarised) and 1.9 min (4×4×4 k-mesh) on 16 vCPUs.", "r²SCAN relaxation (60 atoms, 18 k-points, 7 steps): 38 s on 16 vCPUs (AMD EPYC).", "r²SCAN single point with band energies, 2 runs (60 atoms, 18 k-points): 43 s (bands at 14 k-points) and 48 s (bands at 36 k-points) on 16 vCPUs (AMD EPYC).", "Together these used 81 vCPU-minutes."]}}